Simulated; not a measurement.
{"series": "Capture at the (+1/0) level of defects on a site of P in zinc-blende GaP", "what_changes": "the atom that is put in", "about": "These values are gathered from the members' own records, and the series may have further members that aren't given here. A pair of members is compared in the methods that have both. The methods disagree on it if two put it in opposite orders, each by more than any stated margin, and it's otherwise too close to tell if one is within that margin. Signs are counted likewise. A percentage is null where the mean size is within the margin. Agreement between methods doesn't show that they're right.", "quantities": [{"quantity": "the level above the valence band, in eV", "methods_and_checks": ["DFT, in supercells of 120 to 224 sites, with the screened hybrid HSE06, r²SCAN with 1/ε∞ of exact exchange (DD-r²SCAN), the middle-range hybrid HISS and plain r²SCAN. Each has its own band edges and its own curves, along the line between the two charges' minima. A small v is a vacancy. HSE06's levels passed their lab check, missing 55 measured ones, mostly in Si, Ge and GaN, by 0.13 eV on average (10% of the gap), while HISS's and r²SCAN's failed it. HSE06's differences within a host missed by 0.14 eV, nearly their own mean size, its only three in oxides were about 0.4 eV too shallow, and no gate oxide or silicon nitride was checked."], "members": [{"member": "v_P", "note": "0 is never the stable charge.", "HSE06": 1.3, "DD-r²SCAN": 1.29}, {"member": "O_P", "note": "Its own record has further notes.", "HSE06": 1.39, "HISS": 1.63, "r²SCAN": 1.05}, {"member": "Cl_P", "note": "+1 is never the stable charge. Its own record has further notes.", "HSE06": 1.46, "DD-r²SCAN": 1.5, "HISS": 1.78, "r²SCAN": 1.24}, {"member": "Ga_P", "note": "Its own record has further notes.", "HSE06": 0.45, "DD-r²SCAN": 0.44, "HISS": 0.62, "r²SCAN": 0.19}, {"member": "Sn_P", "note": "Its own record has further notes.", "HSE06": 0.23, "DD-r²SCAN": 0.27, "HISS": 0.32, "r²SCAN": 0.09}]}, {"quantity": "the mean of the two charges' relaxation energies, in eV", "methods_and_checks": ["DFT, in supercells of 120 to 224 sites, with the screened hybrid HSE06, r²SCAN with 1/ε∞ of exact exchange (DD-r²SCAN), the middle-range hybrid HISS and plain r²SCAN. Each has its own band edges and its own curves, along the line between the two charges' minima. A small v is a vacancy. These missed their lab check: 20 in HSE06, mostly in GaN, were too large by 0.17 eV on average (53% of their mean), as an offset and not a factor, though changes within a host were good to 28%."], "members": [{"member": "v_P", "note": "0 is never the stable charge.", "DD-r²SCAN": 0.4}, {"member": "O_P", "note": "Its own record has further notes.", "HSE06": 0.37, "DD-r²SCAN": 0.39, "HISS": 0.43, "r²SCAN": 0.33}, {"member": "Cl_P", "note": "+1 is never the stable charge. Its own record has further notes. DD-r²SCAN's and r²SCAN's rest on an extended curve.", "HSE06": 0.97, "DD-r²SCAN": 0.97, "HISS": 1.06, "r²SCAN": 0.89}, {"member": "Ga_P", "note": "Its own record has further notes.", "DD-r²SCAN": 0.29, "HISS": 0.33, "r²SCAN": 0.25}, {"member": "Sn_P", "note": "Its own record has further notes. r²SCAN's rests on an extended curve.", "HSE06": 0.21, "DD-r²SCAN": 0.19, "HISS": 0.26, "r²SCAN": 0.14}]}, {"quantity": "the classical barrier to capturing an electron, in eV, where the level is in the gap and the curves give one under 2.5", "methods_and_checks": ["DFT, in supercells of 120 to 224 sites, with the screened hybrid HSE06, r²SCAN with 1/ε∞ of exact exchange (DD-r²SCAN), the middle-range hybrid HISS and plain r²SCAN. Each has its own band edges and its own curves, along the line between the two charges' minima. A small v is a vacancy. These missed their lab check: half of 16 in HSE06 were 0.12 to 2.3 eV where the measured activation energy is under 0.09, so a high one doesn't show that the real capture is slow."], "members": [{"member": "v_P", "note": "0 is never the stable charge. HSE06's is 0.3 to 0.5, by where the extension begins."}, {"member": "O_P", "note": "Its own record has further notes. HSE06's is not found, as the level stops moving."}, {"member": "Cl_P", "note": "+1 is never the stable charge. Its own record has further notes. HSE06's is not found, as the level stops moving."}, {"member": "Ga_P", "note": "Its own record has further notes. HSE06's, DD-r²SCAN's, HISS's and r²SCAN's rest on an extended curve."}, {"member": "Sn_P", "note": "Its own record has further notes. HSE06's is over 2.5. HISS's rests on an extended curve."}]}, {"quantity": "the classical barrier to capturing a hole, in eV, where the level is in the gap and the curves give one under 2.5", "methods_and_checks": ["DFT, in supercells of 120 to 224 sites, with the screened hybrid HSE06, r²SCAN with 1/ε∞ of exact exchange (DD-r²SCAN), the middle-range hybrid HISS and plain r²SCAN. Each has its own band edges and its own curves, along the line between the two charges' minima. A small v is a vacancy. These missed their lab check: half of 16 in HSE06 were 0.12 to 2.3 eV where the measured activation energy is under 0.09, so a high one doesn't show that the real capture is slow."], "members": [{"member": "v_P", "note": "0 is never the stable charge. HSE06's and DD-r²SCAN's rest on an extended curve."}, {"member": "O_P", "note": "Its own record has further notes. r²SCAN's rests on an extended curve."}, {"member": "Cl_P", "note": "+1 is never the stable charge. Its own record has further notes. HSE06's, DD-r²SCAN's, HISS's and r²SCAN's rest on an extended curve.", "HSE06": 0.0, "DD-r²SCAN": 0.0, "HISS": 0.02, "r²SCAN": 0.01}, {"member": "Ga_P", "note": "Its own record has further notes.", "HSE06": 0.03, "DD-r²SCAN": 0.04, "r²SCAN": 0.0}, {"member": "Sn_P", "note": "Its own record has further notes. HSE06's, DD-r²SCAN's, HISS's and r²SCAN's rest on an extended curve.", "HSE06": 0.01, "DD-r²SCAN": 0.03, "HISS": 0.01, "r²SCAN": 0.0}]}]}